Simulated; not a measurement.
{"formula": "Sr2Ga5Sn", "space_group": "Cmcm", "property": "Mössbauer parameters", "of": {"nucleus": "119Sn"}, "method": {"name": "r²SCAN", "program": "dft", "known_error": "In our tests its isomer shifts missed 27 measured ones by 0.12 mm/s on average, and its splittings were typically a quarter off, and too large for tin(II)."}, "notes": ["The parameters are for atoms at rest. Velocities are for the γ ray of 23.87 keV. The splitting has the sign of eQVzz, for the excited level's tabulated quadrupole moment Q of −132 mb (Stone, IAEA, INDC(NDS)-0833, 2021).", "The isomer shift is against CaSnO₃ or SnO₂, from the density at the nucleus by a straight line that is fitted to the measured shifts of 27 sites. How well it ranks similar crystals hasn't been tested.", "Spin–orbit coupling is left out, which can move the gradients at and beside Sn. In our tests it moved some heavy elements' by next to nothing, and Bi's in Bi₂Se₃ by over half."], "caution": "The crystal's structure or ground state is in some doubt; see the notes after the results.", "values": {"sites": {"Sn": {"isomer_shift_mm_per_s": 1.89, "quadrupole_splitting_mm_per_s": 1.02, "Vzz_1e21_V_per_m2": -12.1, "asymmetry": 0.28, "Vzz_axis": "along a"}}}, "structure": {"cell": {"a": 4.496, "b": 18.818, "c": 9.049}, "sites": [["Sr", "4a", 0, 0, 0], ["Sr", "4c", 0, 0.2081, 0.25], ["Ga", "4c", 0, 0.4219, 0.25], ["Ga", "8f", 0, 0.1782, 0.612], ["Ga", "8f", 0, 0.3535, 0.4999], ["Sn", "4c", 0, 0.5679, 0.25]], "relaxed_in": "r²SCAN", "starting_structure": "a calculated one from the Alexandria database"}, "ground_state": {"method": "r²SCAN", "program": "dft", "energy_above_hull_meV_per_atom": 62, "magnetic_order": "none"}, "notes_on_the_results": {"notes": ["By Löwdin's projections, Sn's valence shell holds 1.20 s and 2.84 p electrons, of which the p orbital along the axis of Vzz holds 1.10 electrons, and the two across it 0.87 each on average. These counts move charge from anions to cations, so they compare only between sites with like neighbours, and to about 0.03 electron. In our tests such counts followed large changes of a gradient, but not always those of about 10%. In a few test crystals an s electron was worth about +3.6 mm/s of shift, and a p electron −0.4.", "The remaining notes are on the crystal's structure and ground state.", "The crystal's relaxation moved far from the starting structure."]}, "run_times": {"this_property": ["r²SCAN single point with electric field gradients, 2 runs (16 atoms): 28 s (270 k-points) and 42 s (600 k-points) on 16 vCPUs (Intel Xeon).", "r²SCAN single point (16 atoms, 270 k-points): 34 s on 16 vCPUs (Intel Xeon).", "Together these used 28 vCPU-minutes."]}}